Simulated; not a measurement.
{"formula": "Mn3O4", "space_group": "I4_1/amd", "property": "the optical frequencies, with the atoms that move in each", "method": {"name": "lattice dynamics at Γ, starting from the crystal as relaxed in PBEsol", "program": "our DFT code", "run_in": "PBEsol", "as_run": ["Our DFT code calculated the vibrations at Γ by perturbation theory in PBEsol, for the relaxed crystal, in its magnetic order and averaged over that order's domains."], "in_general": "The harmonic frequencies at the zone centre of the primitive cell are calculated in the ground state's own method and magnetic order, for a metal or an insulator. They leave out the longitudinal shift, anharmonicity and the rest of the zone, so they can't show that a crystal is stable. Against 15 or more crystals' measurements, r²SCAN's and HSE06's highest frequency was typically 2 or 3% off, more if soft. Our DFT code gives the force constants, or VASP the forces on displaced atoms, from which our own scripts take them. The scripts impose the crystal's symmetry and the acoustic sum rule, and find the modes."}, "notes": ["Our DFT code calculated the vibrations at Γ by perturbation theory in PBEsol, for the relaxed crystal, in its magnetic order and averaged over that order's domains."], "values": {"lowest_optical_vibration_at_Γ_in_cm⁻¹": 114, "highest_vibration_at_Γ_without_the_longitudinal_shift_in_cm⁻¹": 599}, "structure": {"origin_choice": 2, "cell": {"a": 5.687, "c": 9.299}, "sites": [["Mn", "4a", 0, 0.75, 0.125], ["Mn", "8d", 0, 0, 0.5], ["O", "16h", 0, 0.0246, 0.2558]], "relaxed_in": "PBEsol", "starting_structure": "a measured one from the Crystallography Open Database"}, "notes_on_the_results": {"notes": ["Optical vibrations at Γ in cm⁻¹, each with the element that has the largest share of its kinetic energy: 114 (×2, 82% Mn), 145 (×2, 93% Mn), 150 (×2, 78% Mn), 157 (73% Mn), 166 (93% Mn), 176 (97% Mn), 205 (80% Mn), 218 (×2, 55% O), 245 (87% Mn), 250 (66% O), 273 (×2, 84% O), 279 (100% O), 324 (52% Mn), 333 (75% O), 353 (×2, 52% O), 360 (81% Mn), 378 (100% O), 396 (100% O), 405 (65% O), 448 (80% O), 477 (×2, 94% O), 481 (×2, 66% O), 495 (87% O), 534 (×2, 100% O), 569 (80% O), 569 (×2, 73% O), 578 (97% O), 588 (100% O), 599 (84% O). In a polar crystal these are the transverse frequencies.", "Each element's frequency in cm⁻¹, if one of its atoms moved in every primitive cell, all in step, with the other atoms held, as a root mean square over sites and directions: Mn 265 and O 429. The root mean square of all the frequencies at Γ, with the three acoustic ones as zero, is 368 cm⁻¹."]}, "run_times": {"this_calculation": ["Our DFT code, PBEsol DFPT Γ-point phonons with their ground state (14 atoms, 245 k-points, spin-polarised): 18 min on 16 vCPUs (Intel Xeon)."]}}